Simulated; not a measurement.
{"formula": "ScMnNi", "space_group": "Imma", "property": "electric field gradients and quadrupole couplings", "method": {"name": "r²SCAN", "program": "our DFT code", "known_error": "In our tests on 74 crystals, none a known magnet or with a U, 83 quadrupole couplings lay typically 10% from the measured ones, but small ones can be far off, and in four salts with nearly degenerate d orbitals Fe's Mössbauer splittings were mostly 1.6 to 3 times too large."}, "notes": ["The gradients are for atoms at rest. Vzz is the tensor's principal value of largest size. A coupling is the size of eQVzz/h, for the isotope's tabulated quadrupole moment Q (Stone, IAEA, INDC(NDS)-0833, 2021).", "The gradient at Ni is less sure than the known error says. In our repeats of gradients over 0.3 × 10²¹ V/m² that passed our other checks, our DFT code's and VASP's sizes differed by over a quarter at 17 of 48 sites of Ni and 12 of 44 of Ir, against 4% of all others.", "The gradients are those of the magnetic state, whose order, uneven filling of the orbitals or slight distortion can give a site a gradient or an asymmetry that the structure's symmetry forbids. Where it makes a site's atoms differ, the largest is given. An NQR line leaves out the hyperfine field of that order, which would split it.", "The remaining notes are on the crystal's structure and ground state.", "r²SCAN can give a metal moments that are too large, or that the real one lacks, and can choose the wrong order.", "r²SCAN's large moments on Mn made several metals' volumes over 5% too large in our tests."], "caution": "Some of these results are doubtful; see the notes after them.", "values": {"sites": {"Sc": {"Vzz_1e21_V_per_m2": 1.9, "asymmetry": 0.43, "Vzz_axis": "along a", "isotope": "45Sc", "quadrupole_coupling_size_MHz": 10.1, "highest_NQR_line_MHz": 2.13}, "Mn": {"Vzz_1e21_V_per_m2": -4.35, "asymmetry": 0.3, "isotope": "55Mn", "quadrupole_coupling_size_MHz": 34.7, "highest_NQR_line_MHz": 10.2}, "Ni": {"Vzz_1e21_V_per_m2": -2.43, "asymmetry": 0.29, "isotope": "61Ni", "quadrupole_coupling_size_MHz": 9.53, "highest_NQR_line_MHz": 4.83}}}, "structure": {"cell": {"a": 5.188, "b": 5.074, "c": 6.846}, "sites": [["Sc", "4e", 0, 0.25, 0.6303], ["Mn", "4c", 0.25, 0.25, 0.25], ["Ni", "4a", 0, 0, 0]], "relaxed_in": "r²SCAN", "starting_structure": "a calculated one from the Alexandria database"}, "ground_state": {"method": "r²SCAN", "program": "our DFT code", "energy_above_hull_meV_per_atom": 0, "magnetic_order": "ferromagnetic"}, "notes_on_the_results": {"notes": ["At Mn and Ni, a coarser mesh of k-points may change the gradient by up to a quarter, or by 0.04 × 10²¹ V/m² where it is small."]}, "run_times": {"this_property": ["Our DFT code, r²SCAN single point with electric field gradients, 2 runs (6 atoms, spin-polarised): 38 s (13×13×13 k-mesh) and 75 s (17×17×17 k-mesh) on 16 vCPUs (AMD EPYC)."]}}